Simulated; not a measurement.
{"formula": "Li(H2SeO3)(HSeO3)", "space_group": "Pc", "property": "relaxed structure and ground state", "method": {"name": "r²SCAN+D4", "program": "dft", "in_general": "The crystal is relaxed with density functional theory in a plane-wave PAW code, using r²SCAN+D4, with spin. That is r²SCAN, a meta-GGA functional, with the D4 correction for dispersion forces. DFT starts from a learned potential's guess (PET-MAD or PET-OMat) where that lies near the starting structure, and from the starting structure too where the guess goes far. A few collinear magnetic orders are tried wherever a moment survives, and the relaxation keeps the starting symmetry unless such an order lowers it. All this is at 0 K, for perfectly ordered crystals, without zero-point energy, spin–orbit coupling or a Hubbard U. D4 adds an attraction between pairs of atoms, whose strength goes by their elements, their numbers of neighbours and their estimated charges, and a term for triples. For many elements the pairs' strength can change abruptly with the number of neighbours, which put steps of up to 40 meV per atom in the energies of their measured crystals as we scaled the cells. Such steps turned up with Be, Na, Mg, K, Ca, Cr, Mn, Fe, Co, Ni, Rb, Sr, Tc, Ru, Pd, In, Sn, Cs, Ba, Eu, Re, Os, Tl and Pb, though seldom with some of them. Smaller ones, of up to about 7 meV per atom, also turned up with some of the other elements, most often Mo and W."}, "structure": {"cell": {"a": 5.409, "b": 7.849, "c": 7.078, "beta": 122.6}, "sites": [["Li", "2a", 0, 0.2414, 0], ["H", "2a", 0.0111, 0.393, 0.6074], ["H", "2a", 0.5027, 0.2279, 0.5578], ["H", "2a", 0.9045, 0.1474, 0.3316], ["Se", "2a", 0.3334, 0.0998, 0.7757], ["Se", "2a", 0.6147, 0.3955, 0.227], ["O", "2a", 0.0757, 0.024, 0.5224], ["O", "2a", 0.1767, 0.2751, 0.8054], ["O", "2a", 0.4145, 0.2922, 0.3017], ["O", "2a", 0.5843, 0.2019, 0.7186], ["O", "2a", 0.8081, 0.2282, 0.1954], ["O", "2a", 0.904, 0.4819, 0.4807]], "relaxed_in": "r²SCAN+D4", "starting_structure": "a measured one, of the deuterated compound, from the Crystallography Open Database", "before_relaxation": {"space_group": "Pc", "cell": {"a": 5.447, "b": 7.903, "c": 7.148, "beta": 122.41}, "sites": [["Li", "2a", 0, 0.2433, 0], ["H", "2a", 0.0133, 0.3876, 0.6077], ["H", "2a", 0.4988, 0.2275, 0.5542], ["H", "2a", 0.9005, 0.1484, 0.3247], ["Se", "2a", 0.3295, 0.1008, 0.7674], ["Se", "2a", 0.6189, 0.3946, 0.2291], ["O", "2a", 0.0779, 0.0248, 0.519], ["O", "2a", 0.1717, 0.2737, 0.7975], ["O", "2a", 0.4168, 0.2912, 0.299], ["O", "2a", 0.5755, 0.2012, 0.7121], ["O", "2a", 0.8042, 0.2299, 0.1921], ["O", "2a", 0.9005, 0.4781, 0.4757]]}}, "values": {"volume_Å3_per_atom": 10.55, "density_g_per_cm3": 3.46, "formation_energy_eV_per_atom": -1.129, "band_gap_eV": 4.81, "least_direct_gap_eV": 4.9, "magnetic_order": "none"}, "measured": ["Measured at an unlisted temperature: a = 5.447 Å, b = 7.903 Å, c = 7.148 Å and β = 122.41° (Liminga and Tellgren, Acta Crystallographica B 38, 1551, 1982; COD 2107041). That crystal had deuterium in place of hydrogen. The relaxed volume is 2.5% smaller. In the measured cell, the relaxed fractional coordinates put every atom within 0.05 Å of its measured place."], "notes_on_the_results": {"notes": ["Relaxed Li(H₂SeO₃)(HSeO₃): space group Pc, 24 atoms in the primitive cell, 10.55 Å³ per atom, 3.46 g/cm³", "Neighbours: Li has 6 O at 2.07 to 2.22 Å [LiO₆ octahedron, angles 85 to 93°]. H1, H2 and H3 have 1 O at 1.00 to 1.03 Å, and face 1 O at 1.51 to 1.68 Å (O–H···O 170 to 175°). Se1 and Se2 have 3 O at 1.65 to 1.80 Å [SeO₃ trigonal pyramid]. O1 and O2 have 1 H at 1.51 Å on another atom, 1 Se at 1.68 to 1.69 Å and 1 Li at 2.07 to 2.11 Å. O3 has 1 Se at 1.65 Å and 1 Li at 2.14 Å. O4, O5 and O6 have 1 H at 1.00 to 1.03 Å, 1 Se at 1.76 to 1.80 Å and 1 Li at 2.07 to 2.22 Å.", "Formation energy: −1.129 eV per atom, from bcc Li (space group Im-3m), H₂ molecules, trigonal Se (space group P3_121) and O₂ molecules.", "Magnetism: no moments survive from a start with parallel spins.", "Band gap (r²SCAN+D4): 4.81 eV, indirect, from the zone-boundary point k = (0.5, 0, 0) to the zone-boundary point k = (0.5, 0.5, 0). The least direct gap is 4.90 eV, at a point near k = (0.5, 0.33, 0). Here k is in the reciprocal axes of the conventional cell."]}, "run_times": {"this_calculation": ["The learned potential PET-MAD, first guess at the structure, which DFT may not use (24 atoms): 11 s on 4 vCPUs (Intel Xeon).", "r²SCAN+D4 single point (24 atoms, 40 k-points, spin-polarised): 20 s on 4 vCPUs (AMD EPYC).", "r²SCAN+D4 single point (24 atoms, 144 k-points): 9 s on 16 vCPUs (AMD EPYC).", "r²SCAN+D4 relaxation (24 atoms, 40 k-points, 11 steps): 13 s on 16 vCPUs (AMD EPYC).", "r²SCAN+D4 single point with band energies, 3 runs (24 atoms, 40 k-points): from 8 s (bands at 37 k-points) to 34 s (bands at 109 k-points) on 16 vCPUs, summing to 53 s.", "Together these used 22 vCPU-minutes."]}}